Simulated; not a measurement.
{"formula": "Sc5GaAl2", "space_group": "I4/mcm", "property": "orbital make-up of the electronic states", "method": {"name": "r²SCAN, with Löwdin's projections of the states", "program": "our DFT code", "known_error": "In our tests on 61 crystals, our DFT code and VASP agreed within 0.05 eV on a centre and 1 point on a share nine times in ten, but another choice of orbitals often changes a share by 10 to 60% of itself, and typically moves a centre by 0.1 eV, or by 0.3 for an early metal's d and 0.7 for a metal's p."}, "notes": ["Our DFT code projects the states on free atoms' orbitals, made orthogonal by Löwdin's method, and our own script averages over energy, so counts and shares are approximate.", "A shell's centre is the mean energy of the middle 80% of its filled states, over all its element's atoms, and its marks are the means around their 10% and 90% points. Its count includes its share of the bonds, so a formally empty shell has one too.", "Energies are from the Fermi level, and states are counted down to −17 eV. A shell may have gaps between its marks, so its centre is a mean and needn't be a level. Weight in a distant band can pull a mark far out, and the centre too.", "Densities of states are of both spins, and are converged to about 5%, except beside narrow peaks and in dips. Those at the Fermi level are averaged over about 0.1 eV, so beside a steep edge they take in its tail.", "The rest of the states lies in shells that aren't named, such as most elements' outer s, or in no orbital, as between the atoms. Most metals' empty p shells aren't projected on, so their neighbours' counts and shares take in part of that weight.", "The d shell of Sc is wide enough to take in part of the neighbours' states, so its weight in the filled states and at the Fermi level can be too high."], "values": {"filled_shells": {"Sc 3d": {"electrons_per_atom": 1.8, "centre_eV": -1.18, "lower_mark_eV": -3.9, "upper_mark_eV": -0.2}, "Ga 4s": {"electrons_per_atom": 1.3, "centre_eV": -6.15, "lower_mark_eV": -7.1, "upper_mark_eV": -3.8}, "Ga 4p": {"electrons_per_atom": 2.8, "centre_eV": -1.64, "lower_mark_eV": -3.6, "upper_mark_eV": -0.4}, "Al 3p": {"electrons_per_atom": 2.6, "centre_eV": -1.89, "lower_mark_eV": -4.5, "upper_mark_eV": -0.5}}, "states_at_the_fermi_level_per_eV_per_atom": 0.9, "mean_states_per_eV_per_atom_in_ranges_from_the_fermi_level": {"−1.5 to 0 eV": 0.89, "−0.3 to 0 eV": 0.91, "0 to 0.3 eV": 0.72, "0 to 1.5 eV": 0.94}, "shares_at_the_fermi_level_percent": {"Sc 3d": 73, "Al 3p": 11, "Ga 4p": 8, "the rest": 9}, "states_at_the_fermi_level_per_eV_per_atom_of_its_element": {"Sc 3d": 1.04, "Ga 4s": 0.006, "Ga 4p": 0.57, "Al 3p": 0.38}}, "structure": {"cell": {"a": 7.525, "c": 11.893}, "sites": [["Sc", "4c", 0, 0, 0], ["Sc", "16l", 0.1602, 0.6602, 0.154], ["Ga", "4a", 0, 0, 0.25], ["Al", "8h", 0.3675, 0.8675, 0]], "relaxed_in": "r²SCAN", "starting_structure": "a calculated one from the Alexandria database"}, "ground_state": {"method": "r²SCAN", "program": "our DFT code", "energy_above_hull_meV_per_atom": 65, "magnetic_order": "none"}, "notes_on_the_results": {"notes": ["Within 1.5 eV of the Fermi level the density of states, per eV and atom and averaged over about 0.1 eV, is highest (1.57) at +0.55 eV. It stays above half of that from +0.33 to +1.03 eV. Within 1.5 eV of the Fermi level it is lowest (0.62) at +0.20 eV."]}, "run_times": {"this_property": ["Our DFT code, r²SCAN single point with density of states (16 atoms, 6×6×6 k-mesh, 11×11×11 k-mesh for the density of states): 29 s on 16 vCPUs (AMD EPYC)."]}}